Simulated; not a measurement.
{"formula": "K2TiF5", "space_group": "Pnma", "property": "magnetic ground state among collinear orders", "method": {"name": "r²SCAN+U (U = 1.4 eV on Ti)", "program": "dft", "known_error": "On oxides and halides with a U in our tests, it told rightly whether a magnet has a net moment or is an antiferromagnet in 158 of 184, missed measured ordered moments by 0.3 μB on average, and gave an order to 10 of 11 that really have none. Its competing phases and elements may have used one too. Put on one zero, their energies agreed within 0.13 meV per atom in nine of ten, but about one magnetic run in fifty ended in another state."}, "notes": ["The moments are spins alone, and a site's is that within a sphere whose radius is about 0.4 of its atom's shortest bond.", "In our tests on five chlorides and bromides, the gap in r²SCAN with a U was up to 1.5 eV too narrow. We have tested no fluoride, whose gap may be several eV too narrow.", "A U can give moments to a compound with one d electron that really has none, as it does the metal SrVO₃, and VO₂, whose ions really pair."], "caution": "Some of these results are doubtful; see the notes after them.", "structure": {"cell": {"a": 5.969, "b": 7.561, "c": 10.755}, "sites": [["K", "4c", 0.0146, 0.25, 0.3598], ["K", "4c", 0.418, 0.25, 0.7963], ["Ti", "4a", 0, 0, 0], ["F", "4c", 0.1253, 0.25, 0.9893], ["F", "8d", 0.1239, 0.5285, 0.8283], ["F", "8d", 0.2175, 0.0668, 0.5692]], "relaxed_in": "r²SCAN+U (U = 1.4 eV on Ti)", "starting_structure": "a calculated one from the Materials Project"}, "values": {"magnetic_order": "ferromagnetic", "kind_of_order_is_decided_in_this_method": false, "net_moment_μB_per_formula_unit": 1.0, "magnetisation_T": 0.096, "site_moments_μB": {"Ti": 0.7}, "list_of_orders": [{"order": "parallel spins", "energy_meV_per_magnetic_atom": 0}, {"order": "spins opposed in none of the Ti–Ti pairs at 3.78 Å, none at 5.97 Å and half at 6.15 Å", "energy_meV_per_magnetic_atom": 0.0}, {"order": "spins opposed in none of the Ti–Ti pairs at 3.78 Å, all at 5.97 Å and half at 6.15 Å", "energy_meV_per_magnetic_atom": 0.0}, {"order": "spins opposed in none of the Ti–Ti pairs at 3.78 Å, none at 5.97 Å and all at 6.15 Å", "energy_meV_per_magnetic_atom": 0.0}, {"order": "spins opposed in all of the Ti–Ti pairs at 3.78 Å, none at 5.97 Å and none at 6.15 Å", "energy_meV_per_magnetic_atom": 0.2}]}, "ground_state": {"method": "r²SCAN+U", "program": "dft", "energy_above_hull_meV_per_atom": 10}, "notes_on_the_results": {"notes": ["By their coarse meshes of k-points, the list's energies can be several meV off.", "The lowest orders that were compared lie within 1 meV per magnetic atom of each other, so in this method the crystal would order only below about 10 K, if at all, unless other pairs of spins couple more strongly.", "The magnetic order is undecided, since the lowest states are too close to rank with confidence. One of them has opposed spins and no net moment, and the values are for another.", "This is the lowest state found from 15 collinear starts. The list's distances and energies, per Ti, are from rougher runs with fewer k-points, on the structure relaxed from parallel spins. With the full k-points, and relaxed only where that promised a gain, the best other state lies within 0.1 meV per Ti of it. In the rougher runs, an opposed order at +0.2 meV per Ti has a gap in r²SCAN+U that is 0.20 eV wider than parallel spins'. The list leaves out further states, from +0.1 up.", "The electrons with a U may settle in several states, and this is the lowest that a search found in this cell."]}}